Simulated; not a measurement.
{"formula": "Ca5(O2)(PO4)3", "space_group": "P6_3/m", "property": "magnetic moments under pressure", "method": {"name": "r²SCAN, from cells of slightly less and more volume with the shape and atoms relaxed, at 0 K", "program": "dft", "known_error": "In our tests of r²SCAN on three strongly magnetic metals, the net moment's fall with pressure was within 12% of the measured one in two of them, but three times too small in YFe₂, and in 29 crystals whose d ln m/d ln V was 1 or more, another meta-GGA found no magnetic order in half, and typically differed by a factor of two in the rest."}, "notes": ["The remaining notes are on the crystal's structure and ground state.", "r²SCAN can give a metal moments that are too large, or that the real one lacks, and can choose the wrong order."], "caution": "Some of these results are doubtful; see the notes after them.", "structure": {"cell": {"a": 9.424, "c": 6.892}, "sites": [["Ca", "4f", "1/3", "2/3", 0.0014], ["Ca", "6h", 0.0026, 0.2501, 0.25], ["P", "6h", 0.4018, 0.3706, 0.25], ["O", "4e", 0, 0, 0.095], ["O", "6h", 0.1554, 0.6691, 0.25], ["O", "6h", 0.5321, 0.1236, 0.25], ["O", "12i", 0.0871, 0.3465, 0.5695]], "relaxed_in": "r²SCAN", "starting_structure": "a guess, made by putting other elements into another crystal's structure, and relaxing or resizing it with learned potentials"}, "values": {"log_moment_slope_with_log_volume": null, "hydrostatic_bulk_modulus_GPa": 88.5}, "ground_state": {"method": "r²SCAN", "program": "dft", "energy_above_hull_meV_per_atom": 4, "magnetic_order": "ferromagnetic", "kind_of_order_is_decided_in_this_method": false}, "notes_on_the_results": {"notes": ["With 2% less and more volume (steps of 0.02 in ln V), and the shape and atoms relaxed, in the same magnetic order, the pressure changes by +1.89 and −1.65 GPa, which is a bulk modulus of 88.5 GPa. Each 1% of volume changes a by 0.42% and c by 0.15%.", "The moments are too weak for a slope, at 0.048 μB per atom. From the squeezed cell to the stretched one, the integral of the spin density's size is 0.048, 0.048 and 0.048 μB per atom.", "Its elastic constants didn't settle whether the structure is mechanically stable, and these results are for it with its symmetry kept.", "The remaining notes are on the crystal's structure and ground state.", "The magnetic order is undecided, since the lowest states are too close to rank with confidence.", "The crystal's O₂ or O₃ groups have unpaired electrons, which r²SCAN spreads into a band. The superoxides of K, Rb and Cs are really insulators (Kováčik et al., 2012, arXiv:1206.1423), and this crystal may well be one too."]}, "run_times": {"this_property": ["r²SCAN relaxation in a fixed cell, 7 runs (44 atoms, 189 k-points, spin-polarised): from 40 s (2 steps) to 1.7 min (6 steps) on 16 vCPUs (AMD EPYC), summing to 7.7 min."]}}